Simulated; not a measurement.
{"formula": "Sc3Fe2Si3", "space_group": "Cmcm", "property": "dilute substitutional solute", "of": {"solute": "As"}, "method": {"name": "r²SCAN supercell, relaxed in a fixed cell and corrected for its strain", "program": "dft", "known_error": "In pure non-magnetic metals, plain r²SCAN missed 22 measured heats of solution by 0.13 eV on average and up to 0.5, 32 changes of volume by 0.6 Å³ and up to 3.8, with transition metals' the worst, and 18 bindings with a vacancy by 0.07 eV and up to 0.2, and all three heats at saturation were 0.3 to 0.7 eV too high; no compound was checked; no magnet was checked in this functional."}, "notes": ["One atom of As took the place of one of Si or Fe or Sc in an antiferromagnetic supercell of 80 atoms that repeats every 9.9 Å, and the atoms were relaxed in the fixed cell. Each of five unlike sites was calculated.", "An element's sites are numbered in the order in which the structure lists them.", "The remaining notes are on the crystal's structure and ground state.", "r²SCAN puts the magnetic metals Cr, Fe and Co too low in energy beside many of their compounds, so one that has been made can seem unstable, most of all where that element is among its competing phases.", "r²SCAN can give a metal moments that are too large, or that the real one lacks, and can choose the wrong order."], "values": {"replaces": "Si", "site": ["Si", "4c", 0, 0.8297, 0.25], "heat_of_solution_from_its_element_eV": -2.11, "chemical_potential_of_the_replaced_atom_for_that_heat_from_its_element_eV": -1.07, "heat_of_solution_at_saturation_eV": 0.35, "change_of_volume_Å3_per_solute_atom": -0.2}, "structure": {"cell": {"a": 3.964, "b": 9.935, "c": 13.013}, "sites": [["Sc", "4c", 0, 0.1347, 0.25], ["Sc", "8f", 0, 0.417, 0.1129], ["Fe", "8f", 0, 0.2849, 0.583], ["Si", "4c", 0, 0.8297, 0.25], ["Si", "8f", 0, 0.1137, 0.0403]], "relaxed_in": "r²SCAN", "starting_structure": "a calculated one from the Materials Project"}, "ground_state": {"method": "r²SCAN", "program": "dft", "energy_above_hull_meV_per_atom": 4, "magnetic_order": "antiferromagnetic"}, "notes_on_the_results": {"notes": ["Its heat of solution on Si1 is −2.11 eV, counted from black As (space group Cmce, not its usual form), so dissolving it gives off heat. That is for the growth of the host that favours the solute most, with a chemical potential, counted from the element at 0 K, of −1.07 eV for Si, in equilibrium with solid ScFeSi from the Materials Project, solid Sc₂FeSi₂ from the Materials Project and solid Sc₂Fe₃Si from the Materials Project. The heat would be −1.31 eV on Si2, 0.79 eV on Fe, 1.69 eV on Sc1 and 2.03 eV on Sc2, in the growth that favours each. So those differences needn't be site preferences. The As prefers the site of Si1 to that of Fe by 2.90 eV where the host is grown poorest in Si, and the site of Si1 to that of Fe by 2.82 eV where it is poorest in Fe or Sc. At saturation the heat on Si1 is 0.35 eV, with chemical potentials, counted from the elements at 0 K, of −2.38 eV for As and −0.99 eV for Si, in equilibrium with solid ScFeSi from the Materials Project, solid Sc₂FeSi₂ from the Materials Project and solid ScAs from the Materials Project. The higher the heat at saturation, the less dissolves.", "With the As on Si1, relaxing moves the nearest atoms: 2 Fe by 0.03 Å outwards; 6 Sc by 0.02 Å outwards. The As ends 0.05 Å off the site, and as nearest neighbours has 2 Fe at 2.51 Å and 6 Sc at 2.81 Å. By the cell's stress and the host's bulk modulus, each atom of As would hardly change the crystal's volume, by −0.2 Å³. The As has next to no moment.", "On Si2 the As would change the volume by +1.7 Å³, and has 3 Fe at 2.33 to 2.40 Å, 1 Si at 2.56 Å and 1 Sc at 2.73 Å. On Fe it would change the volume by +5.9 Å³, ends 0.71 Å off the site, and has 3 Si at 2.42 to 2.50 Å and 3 Sc at 2.69 to 2.72 Å. On Sc1 it would change the volume by +2.4 Å³, ends 0.89 Å off the site, and has 3 Si at 2.46 to 2.78 Å and 4 Sc at 2.91 Å. On Sc2 it would change the volume by +1.7 Å³, ends 0.72 Å off the site, and has 2 Si at 2.48 Å, 2 Fe at 2.81 Å and 2 Sc at 2.89 to 2.92 Å.", "No site between the atoms was calculated. Each cell was relaxed again after the As had been pushed 0.3 Å off its place, so that no symmetry could hold it. That gained no more than 0.02 eV. A lower form may still have been missed. Zero-point motion and the entropy of vibrations are left out."]}, "run_times": {"this_property": ["Choice of a supercell: 2 s on 16 vCPUs (AMD EPYC).", "r²SCAN single point, 8 runs (spin-polarised): from 61 s (16 atoms, 720 k-points) to 10 min (80 atoms, 144 k-points) on 16 vCPUs (AMD EPYC), summing to 52 min.", "r²SCAN relaxation in a fixed cell, 15 runs (80 atoms, 18 k-points, spin-polarised): from 2.1 min (3 steps) to 5.0 min (6 steps) on 16 vCPUs, summing to 51 min.", "Together these used 27 vCPU-hours.", "Its runs, timed or not, include those on the perfect crystal, but not any shared ones behind its elements' energies and its competing phases."]}}